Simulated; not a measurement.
{"formula": "Zn3GaCr8S16", "space_group": "R3m", "property": "lattice thermal conductivity", "of": {"temperature_K": 300}, "method": {"name": "the phonons' Boltzmann equation with three-phonon, four-phonon and isotope scattering but none by electrons or spins, and wave-like tunnelling between branches, on forces from r²SCAN", "program": "The DFT code, phono3py 4.13 and FourPhonon 1.3, with our own scripts for the force constants", "known_error": "In our test on six metals, against the lattice's part in published calculations that have the electrons' scattering, three came within 15% and three were about 2 to 4 times too high, and four carbides and nitrides that we checked for their high values were 4 to 9 times too high."}, "notes": ["The conductivity is a mean over directions, for the perfect lattice as it is at 0 K, whether or not that survives to this temperature.", "The force constants were fitted to the forces in 50 randomly displaced supercells, without the long-range forces of Born charges, which need a gap.", "The forces are those of the ferromagnetic state that was calculated, at 0 K. Heat that the spins carry is left out, and so is their scattering of phonons. That scattering would lower the lattice's part, above all where the spins are disordered.", "In r²SCAN the crystal has no gap, or one of under 0.1 eV. Heat that electrons carry, which is most of a good metal's, is left out, and so is their scattering of phonons. In our test, InAs, InSb and black phosphorus, whose calculated gaps are under 0.1 eV, came within 13% of their measured conductivities. Cu, TiC and θ-TaN came within 15% of the lattice's part in published calculations that have that scattering, but W was 4 times as high. Al was about 2 to 3.5 times as high as published even without it. TiN, HfN, TaC and NbC, which were checked for their high values, were 4 to 9 times as high as published lattice parts.", "The strongest bonds set the cubic forces' share, which says little of a loosely held atom.", "The carriers' medians are weighted by the heat that each mode carries, and that of the free path needn't be the product of the other two. These medians follow whichever modes still carry the heat, so more scattering can raise them.", "Branches are counted from the lowest at each wavevector.", "The phonons' mesh has 225 wavevectors, and a listed mode's share of the heat is that of all its equivalent wavevectors together. The modes nearest Γ also stand for the longer waves that the mesh misses, so their shares, and those of the lowest frequencies, depend on the mesh.", "Tunnelling between branches is in the conductivity, and is left out of the shares of the heat and of the medians.", "The crystal is taken as perfectly ordered, and any mixing of its elements on one kind of site, as in a solid solution, would usually lower the conductivity, and greatly if their masses differ widely.", "But for a few atoms, the crystal's cell is nearly 2 copies of a smaller one.", "The smaller cell's bands and phonon branches are folded into this one's zone, so a gap may be direct, or a state or mode lie at Γ, only by that folding.", "An element's sites are numbered in the order in which the structure lists them.", "The heat capacity and the diffusivity too are the vibrations' alone.", "The supercells' electrons are smeared by 0.2 eV, which weakens any anomaly that comes from the Fermi surface.", "Wavevectors q are in the reciprocal axes of the conventional cell.", "The remaining notes are on the crystal's structure and ground state.", "Without a U, r²SCAN can turn an insulating sulfide or selenide with moments into a metal, as r²SCAN did GaV₄S₈ in our tests, though most such metals had no gap in HSE06 either.", "r²SCAN can give a metal moments that are too large, or that the real one lacks, and can choose the wrong order."], "caution": "Some of these results are doubtful; see the notes after them.", "values": {"conductivity_W_per_m_K": 17, "conductivity_by_axis_W_per_m_K": null, "isotopically_pure_conductivity_W_per_m_K": 18, "conductivity_in_100_nm_grains_W_per_m_K": 7.2, "frequency_below_which_heat_is_carried_in_100_nm_grains_cm-1": {"50%": 79, "90%": 174}, "percent_of_heat_by_the_lowest_three_branches_in_100_nm_grains": 52, "lattice_thermal_diffusivity_mm2_per_s": 8.5, "isochoric_heat_capacity_MJ_per_m3_K": 2.04, "heat_carriers": {"median_free_path_nm": 190, "median_speed_km_per_s": 3.3, "median_lifetime_ps": 40, "percent_of_heat_capacity_that_carries_half_the_heat": 0.68}, "frequency_below_which_heat_is_carried_cm-1": {"50%": 68, "90%": 138}, "percent_of_heat_by_frequency_cm-1": {"0 to 40": 22, "40 to 60": 20, "60 to 80": 31, "80 to 100": 12, "100 to 120": 3, "120 to 140": 1, "140 to 160": 3, "160 to 180": 3, "over 180": 4}, "percent_of_heat_by_branch": {"1": 22, "2": 28, "3": 22, "4": 7, "5": 6, "6": 1, "7 to 84": 13}, "modes_that_carry_the_most_heat": [{"branch": 3, "at": "q = (1/5, 0, 0)", "equivalent_wavevectors": 6, "frequency_cm-1": 68, "speed_km_per_s": 6.0, "lifetime_ps": 46, "percent_of_heat": 4.8}, {"branch": 3, "at": "q = (0, 1/5, 1/3)", "equivalent_wavevectors": 6, "frequency_cm-1": 72, "speed_km_per_s": 6.1, "lifetime_ps": 41, "percent_of_heat": 4.0}, {"branch": 2, "at": "q = (1/5, 0, 1/3)", "equivalent_wavevectors": 6, "frequency_cm-1": 40, "speed_km_per_s": 3.4, "lifetime_ps": 120, "percent_of_heat": 3.8}, {"branch": 3, "at": "q = (0, 0, 1/3)", "equivalent_wavevectors": 2, "frequency_cm-1": 21, "speed_km_per_s": 6.4, "lifetime_ps": 430, "percent_of_heat": 3.5}, {"branch": 2, "at": "q = (1/5, 0, 0)", "equivalent_wavevectors": 6, "frequency_cm-1": 37, "speed_km_per_s": 3.3, "lifetime_ps": 100, "percent_of_heat": 3.2}, {"branch": 3, "at": "q = (1/5, 0, 1/3)", "equivalent_wavevectors": 6, "frequency_cm-1": 68, "speed_km_per_s": 5.8, "lifetime_ps": 34, "percent_of_heat": 3.0}, {"branch": 1, "at": "q = (1/5, 0, 1/3)", "equivalent_wavevectors": 6, "frequency_cm-1": 39, "speed_km_per_s": 3.5, "lifetime_ps": 84, "percent_of_heat": 2.8}, {"branch": 2, "at": "q = (1/5, 0, 2/3)", "equivalent_wavevectors": 6, "frequency_cm-1": 45, "speed_km_per_s": 3.4, "lifetime_ps": 100, "percent_of_heat": 2.5}], "heat_capacity_weighted_anharmonic_linewidth_percent_of_frequency": 0.66, "cubic_forces_at_classical_thermal_displacements_percent_of_harmonic": 17, "four_phonon_percent_of_heat_carrying_phonons_scattering": 4, "tunnelling_percent_of_conductivity": 2}, "structure": {"cell": {"a": 7.074, "c": 34.644}, "sites": [["Zn", "3a", 0, 0, 0], ["Zn", "3a", 0, 0, 0.125], ["Zn", "3a", 0, 0, 0.4999], ["Ga", "3a", 0, 0, 0.6248], ["Cr", "3a", 0, 0, 0.3135], ["Cr", "3a", 0, 0, 0.8121], ["Cr", "9b", 0.1654, 0.8346, 0.8954], ["Cr", "9b", 0.1659, 0.8341, 0.3959], ["S", "3a", 0, 0, 0.1924], ["S", "3a", 0, 0, 0.4327], ["S", "3a", 0, 0, 0.6917], ["S", "3a", 0, 0, 0.9327], ["S", "9b", 0.154, 0.846, 0.769], ["S", "9b", 0.1544, 0.8456, 0.2695], ["S", "9b", 0.1791, 0.8209, 0.0225], ["S", "9b", 0.1793, 0.8207, 0.5222]], "relaxed_in": "r²SCAN", "starting_structure": "a guess, made by putting other elements into another crystal's structure, and relaxing or resizing it with learned potentials"}, "ground_state": {"method": "r²SCAN", "program": "dft", "energy_above_hull_meV_per_atom": 8, "magnetic_order": "ferromagnetic"}, "notes_on_the_results": {"notes": ["The values by direction aren't settled, since the mesh of phonons is too coarse for them.", "The conductivity would be 4% higher without four-phonon scattering, and 1% lower in the relaxation-time approximation.", "Our own correction for the longest sound waves, which phono3py's mesh samples poorly, gives 6% of the conductivity.", "The grains' walls are taken to scatter every phonon. The conductivity in grains includes 0.36 W/(m K) of tunnelling, which was calculated again with the walls' scattering added to the modes' widths.", "By the fitted force constants, the lowest optical mode at Γ is 78 cm⁻¹, moving the atoms mostly perpendicular to c, with 43% of its kinetic energy on S, 38% on Cr (19% on Cr3 and 18% on Cr4) and 16% on Zn; and the lowest mode of the waves that double the cell, at q = (0, 0, 3/2), is 45 cm⁻¹, moving the atoms mostly perpendicular to c, with 42% of its kinetic energy on S (15% on S7 and 10% on S5), 34% on Cr (23% on Cr4) and 17% on Zn (12% on Zn1). A mode can be low because its atoms are heavy, so these shares needn't show which atom is held most loosely.", "A separate calculation of its harmonic spectrum, by frozen waves, found no imaginary mode at its own wavevectors.", "The remaining notes are on the crystal's structure and ground state.", "The ground state's Fermi level lies about 1.0 eV above a gap of about 0.6 eV, with 1 electron between them for every 28 atoms."]}, "run_times": {"this_property": ["Drawing of randomly displaced supercells: 3 s on 4 vCPUs (AMD EPYC).", "r²SCAN single point, 54 runs (spin-polarised): from 35 s (84 atoms, 2×2×2 k-mesh) to 7.4 min (140 atoms, 18 k-points) on 16 vCPUs, summing to 3.0 h.", "phono3py and FourPhonon, phonon Boltzmann transport with three-phonon scattering and randomly sampled four-phonon processes, after a fit of force constants to given forces (28 atoms, 225 three-phonon q-points): 9.5 min on 16 vCPUs (AMD EPYC).", "Together these used 50 vCPU-hours."]}}